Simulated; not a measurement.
{"formula": "BaGeO3", "space_group": "P2_12_12_1", "property": "surface energy and band edges", "of": {"face": "(0 0 1)", "termination": "O, with Ba at 0.47 Å beneath it as cut"}, "method": {"name": "r²SCAN on a slab, with HSE06 for the band edges that are marked so", "program": "dft", "known_error": "In our tests on ten faces, ionisation energies were on average 0.4 eV off in HSE06 and 0.8 in r²SCAN, and up to 1.1 and 1.7 too low (MgO), and seven faces' affinities 0.3 and 0.4 eV off on average, and up to 0.9 and 1.2; the surface energy is untested."}, "notes": ["The band edges are the crystal's own, and leave out the face's states in the gap.", "The cut breaks 7.5 Ba–O (2.65 Å) bonds per nm², for the two new faces together.", "The slab is bare and stoichiometric. A learned potential (PET-OMat) chose its cut and starting positions, from which r²SCAN relaxed it, with its middle held. A reconstruction may have been missed.", "The remaining notes are on the crystal's structure and ground state.", "A real form can lie above another if it is made at high pressure or temperature. DFT can also misrank two forms, as r²SCAN puts rutile above anatase, and hcp Co above bcc.", "The gap in r²SCAN is typically 20 to 30% too narrow, by our tests."], "structure": {"cell": {"a": 4.625, "b": 5.733, "c": 12.88}, "sites": [["Ba", "4a", 0.2239, 0.1832, 0.3606], ["Ge", "4a", 0.1745, 0.8072, 0.5761], ["O", "4a", 0.2096, 0.2864, 0.9491], ["O", "4a", 0.2371, 0.1025, 0.5884], ["O", "4a", 0.2446, 0.6154, 0.6757]], "relaxed_in": "r²SCAN", "starting_structure": "a calculated one from the Materials Project", "slab": {"atoms": 40, "thickness_A": 25.8, "surface_cell": {"a": 4.63, "b": 5.73, "gamma": 90.0}}}, "values": {"surface_energy_J_per_m2": 0.42, "ionisation_energy_eV": 5.78, "electron_affinity_eV": 1.4, "ionisation_energy_hse06_eV": 6.57, "electron_affinity_hse06_eV": 1.09, "gap_at_face_eV": 4.01, "filled_surface_states_above_valence_top_eV": 0.37, "tensile_surface_stress_averaged_over_directions_N_per_m": 0.5, "outer_atoms_move_out_from_slab_middle_A": {"O": -0.12}}, "ground_state": {"method": "r²SCAN", "program": "dft", "energy_above_hull_meV_per_atom": 15, "magnetic_order": "none"}, "notes_on_the_results": {"notes": ["The remaining notes are on the crystal's structure and ground state.", "The crystal lies 15 meV per atom above another structure of this formula, one from OQMD in space group C2/c."]}, "run_times": {"this_property": ["The learned potential PET-OMat, first guess at the structure, which DFT may not use (20 atoms): 15 s on 4 vCPUs (AMD EPYC).", "The learned potential PET-OMat, screening and relaxations of candidate slabs, 3 runs (at most 128 atoms): from 2.0 min (1 face) to 7.9 min (12 faces) on 16 vCPUs, summing to 12 min.", "r²SCAN relaxation in a fixed cell, 6 runs (cell with vacuum): from 17 s (20 atoms, 12 k-points, 4 steps) to 8.3 min (100 atoms, 6 k-points, 8 steps) on 16 vCPUs (AMD EPYC), summing to 19 min.", "r²SCAN single point, 7 runs: from 30 s (20 atoms, 20 k-points, cell with vacuum) to 4.3 min (60 atoms, 3 k-points, cell with vacuum) on 4 vCPUs (AMD EPYC), summing to 8.6 min.", "r²SCAN single point, 5 runs (cell with vacuum): from 20 s (40 atoms, 20 k-points) to 2.0 min (100 atoms, 8 k-points) on 16 vCPUs (AMD EPYC), summing to 4.7 min.", "r²SCAN single point with band energies, 3 runs (cell with vacuum): from 54 s (40 atoms, 20 k-points, bands at 28 k-points) to 23 min (100 atoms, 8 k-points, bands at 18 k-points) on 16 vCPUs (AMD EPYC), summing to 30 min.", "r²SCAN single point with band energies, 2 runs (20 atoms, bands at 1 k-point): 12 s (18 k-points) and 42 s (30 k-points) on 4 vCPUs (AMD EPYC).", "HSE06 single point with band energies (20 atoms, 18 k-points, bands at 2 k-points): 81 s on 16 vCPUs (Intel Xeon).", "HSE06 single point, 3 runs (cell with vacuum): from 67 s (20 atoms, 9 k-points) to 16 min (60 atoms, 3 k-points) on 16 vCPUs (AMD EPYC), summing to 23 min.", "Together these used 25 vCPU-hours.", "These runs were for 3 cuts of its faces together."]}}